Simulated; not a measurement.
{"title": "Neutral ligand's displacement, on hydroxylated monoclinic HfO₂(-111), with 2.3 terminal OH and 2.3 bridging OH per nm²: a surface O displaces CO from Ni(CO)₄", "sort": "neutral ligand's displacement", "process": "Steps of this sort occur in a precursor's half-cycle of atomic layer deposition. These molecules and this surface are one of many combinations that were calculated for comparison, and need not be a working process.", "equation": "Ni(CO)₄ → Ni(CO)₃* + CO", "notation": "A star marks what is bound to the surface. CO is carbonyl.", "surface": "hydroxylated monoclinic HfO₂(-111), with 2.3 terminal OH and 2.3 bridging OH per nm²", "molecules": ["Ni(CO)₄, tetracarbonylnickel", "CO, carbon monoxide"], "series": [{"series": "on several surfaces: a surface X displaces CO from Ni(CO)₄", "what_changes": "the surface", "here": "hydroxylated monoclinic HfO₂(-111), with 2.3 terminal OH and 2.3 bridging OH per nm²"}], "method": {"slab": "The slab was cut from the bulk crystal, with 3 trilayers, of which the lowest is held. Water was split on it, at places that were sought with the learned potential PET-MAD and ranked in r²SCAN+rVV10. Its back has the same ending, which is held too. The cell has r²SCAN+rVV10's own lattice constants. A terminal OH can lean over to bridge two Hf at almost no change of energy, so an adsorbate can move it. On the like face of ZrO₂ every OH is bridging. For this record DFT relaxed all but the 45 held atoms of the slab's 126 (Hf₃₆H₁₂O₇₈), in a periodic cell of 11.87 by 12.09 Å at 114° (1.31 nm²) that is 30 Å high.", "dft": "Plane-wave PAW DFT in our DFT code, with a cutoff of 540 eV (around which the plane waves fade out), the Γ point alone, Gaussian smearing of 0.01 eV and a dipole correction. Each gas is one molecule in a box, at the same cutoff. Structures were converged on r²SCAN+rVV10's own forces, to 0.03 eV/Å unless a doubt says otherwise, by our optimiser, in which a learned potential only chooses the next point. Each energy is then a single point with a search for lower electronic states, magnetic ones included. The values in HSE06-D3(BJ), rev-vdW-DF2, RPBE and ωB97M-V are such single points on r²SCAN+rVV10's structures, and not those methods' own minima or saddles. RPBE has no dispersion term, so can put a state that dispersion binds, as it does a large adsorbed molecule, far too high.", "search": "Paths were searched with the potential PET-MAD (PET-MAD-S 1.6, learned from r²SCAN without spin), with D3(BJ) added. From 12 choices of reacting atoms it relaxed 224 poses with the bonds half made, tried to climb from 32 of them to saddles, and drove the bonds from 20 other starts, and found 20 paths, repeats included. The choices were of these sorts: at an OH bonded to one Hf; at an OH bonded to two Hf; at an O atom bonded to three Hf. A second learned potential made 170 further searches for saddles and relaxed 200 poses of the adsorbed gas. 10 of the lowest paths were then tried in DFT. The record gives one that runs downhill from the gas if there is one, and otherwise the lowest, preferring those without side reactions. Each saddle has a negative curvature in DFT, and was followed down on both sides. A lower path, or another reaction altogether, may exist. Any barrier between the gas and the path's start wasn't searched for in DFT.", "zero_point_terms": "They are harmonic, from the vibrations of 13 atoms at and around the reacting bonds, with all the others held. Each is for r²SCAN+rVV10's own states, and needn't suit a method whose value is between others.", "warnings": "The optimiser's points go through the program's interface for dynamics, which can warn of a trajectory's energy whenever the search jumps to an unrelated structure. A real change of electronic state at a given structure shows against its single point, and is then listed as a doubt."}, "known_errors": ["This sort of step hasn't been checked against measurements. Where 17 of our saddles' energies from the gas were set against experiments, mostly for small molecules on silicon and metals, r²SCAN+rVV10 was off by 0.38 eV on average (70% of their mean size), and too low in 16. On the same structures the error was 0.30 eV (55%) in rev-vdW-DF2, 0.28 eV (51%) in RPBE.", "In 97 random steps of this kind, searched with one potential, a second search with twice the tries found a path more than 0.1 eV lower, or one with no barrier, in 16, where barriers averaged 0.9 eV. Three slower ones hadn't ended, and neither search can find a mechanism that wasn't among its routes.", "On our structures, mostly of non-metals, VASP's single points repeated 133 of r²SCAN+rVV10's barriers to 0.008 eV on average (1% of their mean size), and 159 reaction energies to 0.012 eV (1%). A finer k-mesh moved such values by under 0.01 eV on average (under 1%), and by 0.17 eV at most.", "Energies are electronic ones, extrapolated to no smearing, with no zero-point, thermal or entropy terms and no spin–orbit coupling. They hold for this slab and coverage, and the slab's size wasn't varied for this case."], "reacting_bonds": {"site_and_mechanism": "at an OH bonded to two Hf", "bonds_to_form": ["Ni127–O115"], "bonds_to_break": ["Ni127–C128"]}, "outcome": "One saddle was found on the path.", "values": [{"quantity": "barrier", "definition": "The energy of the saddle less that of the adsorbed complex. The path itself starts 0.12 eV above the latter, and no barrier between those two was calculated.", "eV": {"r²SCAN+rVV10": 1.1, "HSE06-D3(BJ)": 1.09, "rev-vdW-DF2": 1.02, "RPBE": 1.18, "ωB97M-V": 1.22}, "agreement": "The slab's 4 methods with dispersion span 0.20 eV, or 18% of r²SCAN+rVV10's value.", "zero_point_term_to_add_eV": {"r²SCAN+rVV10": -0.06}}, {"quantity": "saddle's energy from the gas", "definition": "The energy of the saddle less that of the reactants apart. It's negative where the saddle lies below the gas's level.", "eV": {"r²SCAN+rVV10": 0.29, "HSE06-D3(BJ)": 0.3, "rev-vdW-DF2": 0.48, "RPBE": 1.67, "ωB97M-V": 0.4}, "agreement": "The slab's 4 methods with dispersion agree on the sign, and span 0.19 eV, or 66% of r²SCAN+rVV10's value. RPBE, without dispersion, has the same sign as r²SCAN+rVV10.", "zero_point_term_to_add_eV": {"r²SCAN+rVV10": -0.03}}, {"quantity": "reverse barrier", "definition": "The energy of the saddle less that of the path's end.", "eV": {"r²SCAN+rVV10": 0.63, "HSE06-D3(BJ)": 0.66, "rev-vdW-DF2": 0.5, "RPBE": 0.19, "ωB97M-V": 0.83}, "agreement": "The slab's 4 methods with dispersion span 0.33 eV, or 52% of r²SCAN+rVV10's value.", "zero_point_term_to_add_eV": {"r²SCAN+rVV10": -0.02}}, {"quantity": "largest rise", "definition": "Each method's own largest rise from one state to a later one, between the reactants and the products, among the states that it calculated. In r²SCAN+rVV10 it's from the adsorbed complex to the saddle.", "eV": {"r²SCAN+rVV10": 1.1, "HSE06-D3(BJ)": 1.09, "rev-vdW-DF2": 1.03, "RPBE": 1.67, "ωB97M-V": 1.22}, "agreement": "The slab's 4 methods with dispersion span 0.19 eV, or 17% of r²SCAN+rVV10's value.", "zero_point_term_to_add_eV": {"r²SCAN+rVV10": -0.06}}, {"quantity": "adsorption energy", "definition": "The energy of the adsorbed complex less that of the reactants apart. It's negative where the gas binds, before it reacts. Only places near the reacting sites were searched.", "eV": {"r²SCAN+rVV10": -0.82, "HSE06-D3(BJ)": -0.79, "rev-vdW-DF2": -0.54, "RPBE": 0.49, "ωB97M-V": -0.81}, "agreement": "The slab's 4 methods with dispersion agree on the sign, and span 0.28 eV, or 34% of r²SCAN+rVV10's value. RPBE, without dispersion, has the opposite sign to r²SCAN+rVV10.", "zero_point_term_to_add_eV": {"r²SCAN+rVV10": 0.03}}, {"quantity": "reaction energy", "definition": "The energy of the products apart less that of the reactants apart. It's negative where the step releases energy. The surface after was relaxed from this path's end, and may not be in its lowest form.", "eV": {"r²SCAN+rVV10": 0.27, "HSE06-D3(BJ)": 0.19, "rev-vdW-DF2": 0.49, "RPBE": 1.52, "ωB97M-V": 0.08}, "agreement": "The slab's 4 methods with dispersion agree on the sign, and span 0.41 eV, or 152% of r²SCAN+rVV10's value. RPBE, without dispersion, has the same sign as r²SCAN+rVV10.", "zero_point_term_to_add_eV": {"r²SCAN+rVV10": -0.06}}, {"quantity": "reaction energy to the lowest product found", "definition": "The same equation's energy, to the lowest product of a separate search over sites and conformers, which a learned potential proposed and DFT relaxed. No path to that product was calculated. This case's series take this value. Its route or site, before it relaxed: at an O atom bonded to three Hf. In it O114 is bonded to Ni127, Hf93, Hf102 and Hf107; Ni127 is bonded to C134, C128, C132 and O114.", "eV": {"r²SCAN+rVV10": 0.18, "HSE06-D3(BJ)": 0.04, "rev-vdW-DF2": 0.35, "RPBE": 1.19, "ωB97M-V": -0.01}, "agreement": "The slab's 4 methods with dispersion lie on both sides of zero, and span 0.36 eV, or 200% of r²SCAN+rVV10's value. RPBE, without dispersion, has the same sign as r²SCAN+rVV10."}, {"quantity": "reaction energy before anything leaves", "definition": "The energy of the path's end less that of the reactants apart.", "eV": {"r²SCAN+rVV10": -0.34, "HSE06-D3(BJ)": -0.36, "rev-vdW-DF2": -0.02, "RPBE": 1.48, "ωB97M-V": -0.43}, "agreement": "The slab's 4 methods with dispersion agree on the sign, and span 0.41 eV, or 121% of r²SCAN+rVV10's value. RPBE, without dispersion, has the opposite sign to r²SCAN+rVV10.", "zero_point_term_to_add_eV": {"r²SCAN+rVV10": 0.0}}, {"quantity": "desorption energy of what leaves", "definition": "The energy of the products apart less that of the path's end. It includes the surface's relaxation afterwards, and no barrier to it was searched for.", "eV": {"r²SCAN+rVV10": 0.61, "HSE06-D3(BJ)": 0.55, "rev-vdW-DF2": 0.51, "RPBE": 0.04, "ωB97M-V": 0.51}, "agreement": "The slab's 4 methods with dispersion agree on the sign, and span 0.10 eV, or 16% of r²SCAN+rVV10's value. RPBE, without dispersion, has the same sign as r²SCAN+rVV10.", "zero_point_term_to_add_eV": {"r²SCAN+rVV10": -0.06}}], "rate_constants": {"about": "log₁₀ of rates in s⁻¹ over one saddle at one site, by harmonic transition-state theory. Each takes its method's energies, and r²SCAN+rVV10's quantum vibrations of the atoms that the zero-point terms cover, with those under 50 cm⁻¹ raised to that. The spread is that of the methods with dispersion. It isn't the whole error, since tunnelling, other paths, anharmonic motion and the other atoms' entropy are left out. None is given where a barrier is too low for the theory, or from a molecule that the method binds by under 3kT. They haven't been checked against measurements, and aren't rates of growth or etching.", "tables": [{"of": "From the gas over the saddle. It's for a free site and an ideal gas at 1 Torr, and holds while adsorbed molecules mostly desorb again. None is given where they would mostly fill the site.", "rates": [{"celsius": 100, "log10_per_second": {"r²SCAN+rVV10": -3.5, "HSE06-D3(BJ)": -3.7, "rev-vdW-DF2": -6.1, "RPBE": -22.2, "ωB97M-V": -5.0}, "spread_in_decades": 2.6}, {"celsius": 200, "log10_per_second": {"r²SCAN+rVV10": -2.5, "HSE06-D3(BJ)": -2.7, "rev-vdW-DF2": -4.6, "RPBE": -17.3, "ωB97M-V": -3.8}, "spread_in_decades": 2.1}, {"celsius": 300, "log10_per_second": {"r²SCAN+rVV10": -1.9, "HSE06-D3(BJ)": -2.1, "rev-vdW-DF2": -3.6, "RPBE": -14.1, "ωB97M-V": -2.9}, "spread_in_decades": 1.7}, {"celsius": 400, "log10_per_second": {"r²SCAN+rVV10": -1.4, "HSE06-D3(BJ)": -1.6, "rev-vdW-DF2": -2.9, "RPBE": -11.8, "ωB97M-V": -2.3}, "spread_in_decades": 1.5}]}, {"of": "From the adsorbed complex over the saddle. The molecule can desorb instead, so this doesn't rank gases by how readily they react.", "rates": [{"celsius": 100, "log10_per_second": {"r²SCAN+rVV10": -1.5, "HSE06-D3(BJ)": -1.3, "rev-vdW-DF2": -0.4, "RPBE": null, "ωB97M-V": -3.0}, "spread_in_decades": 2.6}, {"celsius": 200, "log10_per_second": {"r²SCAN+rVV10": 1.6, "HSE06-D3(BJ)": 1.8, "rev-vdW-DF2": 2.5, "RPBE": null, "ωB97M-V": 0.4}, "spread_in_decades": 2.1}, {"celsius": 300, "log10_per_second": {"r²SCAN+rVV10": 3.6, "HSE06-D3(BJ)": 3.7, "rev-vdW-DF2": 4.3, "RPBE": null, "ωB97M-V": 2.6}, "spread_in_decades": 1.7}, {"celsius": 400, "log10_per_second": {"r²SCAN+rVV10": 5.0, "HSE06-D3(BJ)": 5.1, "rev-vdW-DF2": 5.6, "RPBE": null, "ωB97M-V": 4.2}, "spread_in_decades": 1.4}]}, {"of": "Backwards from the path's end over the saddle. The molecule can desorb instead, so this doesn't rank gases by how readily they react.", "rates": [{"celsius": 100, "log10_per_second": {"r²SCAN+rVV10": 4.5, "HSE06-D3(BJ)": 4.0, "rev-vdW-DF2": 6.2, "RPBE": null, "ωB97M-V": 1.7}, "spread_in_decades": 4.5}, {"celsius": 200, "log10_per_second": {"r²SCAN+rVV10": 6.3, "HSE06-D3(BJ)": 5.9, "rev-vdW-DF2": 7.6, "RPBE": null, "ωB97M-V": 4.1}, "spread_in_decades": 3.5}, {"celsius": 300, "log10_per_second": {"r²SCAN+rVV10": 7.4, "HSE06-D3(BJ)": 7.1, "rev-vdW-DF2": 8.6, "RPBE": null, "ωB97M-V": 5.6}, "spread_in_decades": 3.0}, {"celsius": 400, "log10_per_second": {"r²SCAN+rVV10": 8.3, "HSE06-D3(BJ)": 8.0, "rev-vdW-DF2": 9.2, "RPBE": null, "ωB97M-V": 6.7}, "spread_in_decades": 2.5}]}]}, "notes": ["HSE06-D3(BJ)'s values are less sure, since the program warned of the saddle (dispersion reference change)."], "states": {"about": "All of these are r²SCAN+rVV10's, unless a key names another method. An atom's number is its place in the cell, and a bonded neighbour is any atom within about 1.3 times the sum of the covalent radii, which at a saddle can be a mere contact. Energies count from the surface before the step, with any arriving gas far away. An imaginary wavenumber is from DFT's curvature along a direction that the optimiser's model gave, so its size is a lower limit. Stiff vibrations are the harmonic ones above 1300 cm⁻¹, of the atoms around the reacting bonds alone. A slab's gap and edges are those of the whole thin slab at its k-points, surface states and underside included, so they aren't the material's own. Where a molecule has no bound empty level, its LUMO is a state of its box. The dipole is the whole cell's, and is positive where its positive end is on top.", "in_order": [{"state": "the surface before the step", "is": "a minimum", "stiff_vibrations_per_cm": [3172], "bonded_neighbours_Å": {"O115": "H118 0.99, Hf108 2.12, Hf92 2.17"}, "bader_charges_e": {"O115": -1.32}, "gap_eV": {"r²SCAN+rVV10": 4.86, "HSE06-D3(BJ)": 5.98}, "band_edges_from_the_vacuum_eV": {"r²SCAN+rVV10": {"highest_filled": -7.01, "lowest_empty": -2.15}, "HSE06-D3(BJ)": {"highest_filled": -7.74, "lowest_empty": -1.76}}, "dipole_e_Å": 0.01}, {"state": "the arriving gas", "is": "a molecule of NiC₄O₄", "lengths_Å": {"Ni127–C128": 1.79}, "stiff_vibrations_per_cm": [2095, 2095, 2096, 2170], "bonded_neighbours_Å": {"Ni127": "C134 1.79, C130 1.79, C132 1.79, C128 1.79", "C128": "O129 1.14, Ni127 1.79"}, "bader_charges_e": {"Ni127": 0.61, "C128": 1.03}, "homo_lumo_gap_eV": {"r²SCAN+rVV10": 4.84, "HSE06-D3(BJ)": 5.98}}, {"state": "the adsorbed complex", "is": "a minimum off the path, the lowest that was found with the gas whole, which may lie at another site", "energy_eV": -0.82, "lengths_Å": {"Ni127–C128": 1.8, "O131–Hf101": 2.62, "O135–Hf107": 2.63}, "stiff_vibrations_per_cm": [2018, 2064, 2109, 2164, 3212], "bonded_neighbours_Å": {"Hf101": "O80 1.99, O105 2.11, O113 2.12, O95 2.13, O111 2.17, O89 2.24, O131 2.62", "Hf107": "O83 2.01, O96 2.05, O116 2.13, O85 2.13, O109 2.17, O114 2.25, O135 2.63", "Ni127": "C134 1.77, C130 1.79, C128 1.80, C132 1.81", "C128": "O129 1.14, Ni127 1.80", "O131": "C130 1.14, Hf101 2.62", "O135": "C134 1.15, Hf107 2.63"}, "bader_charges_e": {"Hf101": 2.71, "Hf107": 2.74, "Ni127": 0.63, "C128": 1.04, "O131": -1.23, "O135": -1.24, "sum over the atoms from the gas": -0.01}, "gap_eV": {"r²SCAN+rVV10": 4.23, "HSE06-D3(BJ)": 5.51}, "dipole_e_Å": 0.24, "other_bonds_since_the_reactants": "Hf101–O131 and Hf107–O135 formed"}, {"state": "the path's start", "is": "a minimum", "energy_eV": -0.69, "lengths_Å": {"Ni127–O115": 3.47, "Ni127–C128": 1.78}, "other_bonds_since_the_reactants": "Hf102–O135 formed"}, {"state": "the saddle", "is": "a saddle", "energy_eV": 0.29, "lengths_Å": {"Ni127–O115": 2.49, "Ni127–C128": 2.07}, "angles_deg": {"C128–Ni127–O115": 79}, "imaginary_wavenumber_per_cm": 110, "stiff_vibrations_per_cm": [1976, 2036, 2091, 2141, 2924], "bonded_neighbours_Å": {"O115": "H118 1.01, Hf92 2.14, Hf108 2.18", "Ni127": "C134 1.77, C132 1.79, C130 1.85, C128 2.07", "C128": "O129 1.15, Ni127 2.07, Hf108 2.65"}, "bader_charges_e": {"O115": -1.33, "Ni127": 0.69, "C128": 0.91}, "gap_eV": {"r²SCAN+rVV10": 2.32, "HSE06-D3(BJ)": 3.22}, "dipole_e_Å": 0.11, "other_bonds_since_the_reactants": "Hf108–C128 formed"}, {"state": "the path's end", "is": "a minimum", "energy_eV": -0.34, "lengths_Å": {"Ni127–O115": 2.13, "Ni127–C128": 3.43}, "stiff_vibrations_per_cm": [1955, 2008, 2107, 2215, 2722], "bonded_neighbours_Å": {"O115": "H118 1.02, Ni127 2.13, Hf92 2.19, Hf108 2.24", "Ni127": "C134 1.75, C130 1.76, C132 1.79, O115 2.13", "C128": "O129 1.12, Hf108 2.52"}, "bader_charges_e": {"O115": -1.32, "Ni127": 0.67, "C128": 1.15}, "gap_eV": {"r²SCAN+rVV10": 2.87, "HSE06-D3(BJ)": 3.99}, "dipole_e_Å": -0.06, "other_bonds_since_the_reactants": "Hf102–O135 and Hf108–C128 formed"}, {"state": "the surface after the step", "is": "a minimum", "lengths_Å": {"Ni127–O115": 2.14}, "stiff_vibrations_per_cm": [1946, 2003, 2113, 2684], "bonded_neighbours_Å": {"O115": "H118 1.02, Ni127 2.14, Hf108 2.20, Hf92 2.23", "Ni127": "C134 1.75, C130 1.76, C132 1.79, O115 2.14"}, "bader_charges_e": {"O115": -1.33, "Ni127": 0.67}, "gap_eV": {"r²SCAN+rVV10": 3.24, "HSE06-D3(BJ)": 4.35}, "band_edges_from_the_vacuum_eV": {"r²SCAN+rVV10": {"highest_filled": -6.25, "lowest_empty": -3.01}, "HSE06-D3(BJ)": {"highest_filled": -6.84, "lowest_empty": -2.49}}, "dipole_e_Å": -0.14, "other_bonds_since_the_reactants": "Hf102–O135 formed"}, {"state": "the leaving gas", "is": "a molecule of CO", "stiff_vibrations_per_cm": [2196], "bonded_neighbours_Å": {"C128": "O129 1.13"}, "bader_charges_e": {"C128": 1.21}, "homo_lumo_gap_eV": {"r²SCAN+rVV10": 7.82, "HSE06-D3(BJ)": 9.19}}]}, "structures": {"about": "Positions in Å of the reacting groups and the atoms that hold them, with the vacuum along +z. The slab is periodic in its plane, so two bonded atoms may be printed a cell apart. The minima and saddles are r²SCAN+rVV10's.", "the path's start": "Hf92 7.74 5.36 14.50; Hf102 4.49 3.20 14.85; Hf108 5.00 7.15 15.07; O115 6.73 6.38 16.09; H118 7.24 7.15 16.46; Ni127 5.86 5.13 19.20; C128 5.03 6.51 18.45; O129 4.52 7.30 17.80; C130 7.64 5.38 18.96; O131 8.74 5.55 18.76; C132 5.51 4.90 20.95; O133 5.27 4.75 22.06; C134 5.32 3.80 18.16; O135 4.90 3.07 17.39", "the saddle": "Hf92 7.74 5.35 14.48; Hf102 4.49 3.20 14.83; Hf108 4.99 7.16 15.09; O115 6.78 6.41 16.08; H118 7.29 7.20 16.43; Ni127 5.94 5.75 18.33; C128 4.39 6.96 17.67; O129 3.40 7.27 18.15; C130 7.69 5.12 18.34; O131 8.68 4.58 18.48; C132 5.85 6.63 19.88; O133 5.79 7.07 20.93; C134 5.09 4.26 17.92; O135 4.65 3.25 17.59", "the path's end": "Hf92 7.75 5.35 14.46; Hf102 4.48 3.19 14.84; Hf108 4.98 7.16 15.08; O115 6.79 6.37 16.14; H118 7.29 7.20 16.44; Ni127 6.99 5.18 17.89; C128 4.33 7.30 17.51; O129 3.90 7.47 18.53; C130 8.50 4.27 17.78; O131 9.43 3.60 17.71; C132 6.99 6.39 19.21; O133 7.01 7.09 20.12; C134 5.65 4.07 17.70; O135 4.84 3.29 17.43"}, "run_times": ["search for the step's paths with the learned potential PET-MAD and D3(BJ) (135 atoms): 4,810 s on 16 vCPUs (AMD EPYC).", "first guesses at the step's saddles with the learned potential PET-MAD and D3(BJ) (135 atoms): 815 s on 16 vCPUs (AMD EPYC).", "searches for saddles and their ends with a learned potential, and not DFT, 3 runs (135 atoms): 27 to 226 s each on one shared H100.", "turning groups about their bonds, with no energies: 3 s on 4 vCPUs (AMD EPYC).", "relaxations with a learned potential, and not DFT, 2 runs (133 to 135 atoms): 26 to 40 s each on one shared H100.", "checks of the proposed structures with the learned potential PET-MAD and D3(BJ), 2 runs (135 atoms): 66 to 231 s each on 8 vCPUs (AMD EPYC, Intel Xeon).", "r²SCAN+rVV10 relaxation in our DFT code, with the learned potential PET-MAD choosing the steps, 15 runs (126 to 135 atoms): 46 to 1,904 s each on 16 vCPUs (AMD EPYC, Intel Xeon).", "r²SCAN+rVV10 single point in our DFT code, with a search for lower electronic states, 13 runs (126 to 135 atoms): 105 to 1,211 s each on 16 vCPUs (AMD EPYC, AMD EPYC 9755, Intel Xeon, Intel Xeon 6975P-C).", "r²SCAN+rVV10 relaxation of a molecule in our DFT code, with the learned potential PET-MAD choosing the steps, 2 runs (2 to 9 atoms): 15 to 34 s each on 8 vCPUs (AMD EPYC).", "r²SCAN+rVV10 single point of a molecule in our DFT code, with a search for lower electronic states, 2 runs (2 to 9 atoms): 33 to 39 s each on 8 vCPUs (AMD EPYC, Intel Xeon).", "r²SCAN+rVV10 search for saddles and their ends in our DFT code, with the learned potential PET-MAD choosing the steps (135 atoms): 2,614 s on 16 vCPUs (AMD EPYC).", "search for the lowest product with the learned potential PET-MAD and D3(BJ) (135 atoms): 411 s on 16 vCPUs (Intel Xeon).", "rev-vdW-DF2 single point in our DFT code, with a search for lower electronic states, 2 runs (126 to 133 atoms): 72 to 88 s each on 16 vCPUs (AMD EPYC).", "RPBE single point in our DFT code, with a search for lower electronic states, 2 runs (126 to 133 atoms): 60 to 147 s each on 16 vCPUs (AMD EPYC, Intel Xeon).", "HSE06-D3(BJ) single point in our DFT code, with a search for lower electronic states (133 atoms): 27 s on one H100.", "ωB97M-V single point in our DFT code, with a search for lower electronic states (133 atoms): 74 s on one H100.", "rev-vdW-DF2 single point of a molecule in our DFT code, with a search for lower electronic states, 2 runs (2 to 9 atoms): 35 to 54 s each on 8 vCPUs (Intel Xeon).", "RPBE single point of a molecule in our DFT code, with a search for lower electronic states, 2 runs (2 to 9 atoms): 12 to 21 s each on 8 vCPUs (AMD EPYC, Intel Xeon).", "HSE06-D3(BJ) single point of a molecule in our DFT code, with a search for lower electronic states (9 atoms): 9 s on one H100.", "ωB97M-V single point of a molecule in our DFT code, with a search for lower electronic states (9 atoms): 14 s on one H100.", "HSE06-D3(BJ) single point of a molecule in our DFT code, with a search for lower electronic states (2 atoms): 37 s on 8 vCPUs (Intel Xeon).", "ωB97M-V single point of a molecule in our DFT code, with a search for lower electronic states (2 atoms): 81 s on 8 vCPUs (Intel Xeon).", "HSE06-D3(BJ) single point in our DFT code, with a search for lower electronic states (126 atoms): 18 s on one H200.", "ωB97M-V single point in our DFT code, with a search for lower electronic states (126 atoms): 56 s on one H200.", "rev-vdW-DF2 single points on 4 structures in our DFT code, with a search for lower electronic states (135 atoms): 650 s on 16 vCPUs (Intel Xeon).", "RPBE single points on 4 structures in our DFT code, with a search for lower electronic states (135 atoms): 337 s on 16 vCPUs (AMD EPYC).", "HSE06-D3(BJ) single points on 4 structures in our DFT code, with a search for lower electronic states (135 atoms): 118 s on one H100.", "ωB97M-V single points on 4 structures in our DFT code, with a search for lower electronic states (135 atoms): 278 s on one H100.", "r²SCAN+rVV10 force constants by finite differences in our DFT code, 5 runs (126 to 135 atoms): 403 to 1,775 s each on 16 vCPUs (AMD EPYC, AMD EPYC 9755, Intel Xeon 6975P-C).", "r²SCAN+rVV10 force constants by finite differences in our DFT code, 2 runs (2 to 9 atoms): 39 to 457 s each on 8 vCPUs (AMD EPYC 9755, Intel Xeon)."]}